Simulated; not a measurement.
{"formula": "B6O", "space_group": "R-3m", "property": "the elastic constants, and the bulk, shear and Young's moduli", "method": {"name": "small strains, starting from the crystal as relaxed in r²SCAN+D3", "program": "our DFT code", "run_in": "r²SCAN+D3", "as_run": ["Our DFT code strained the relaxed crystal, in r²SCAN+D3."], "in_general": "The cell is strained slightly along each independent direction, its atoms are relaxed, and the elastic constants are read from the stresses, in the ground state's own method and magnetic order. The moduli are Hill's means for a dense polycrystal at 0 K. They say how a perfect crystal gives at first, and nothing of when it yields or breaks. Our DFT code, VASP or ABINIT gives the forces and stresses, and our own scripts fit the constants to them. Outside our DFT code they also relax the atoms, and they correct VASP's stress for its cutoff."}, "notes": ["Our DFT code strained the relaxed crystal, in r²SCAN+D3."], "values": {"bulk_modulus_in_GPa": 240, "shear_modulus_in_GPa": 222, "Young's_modulus_in_GPa": 508}, "structure": {"cell": {"a": 5.359, "c": 12.236}, "sites": [["B", "18h", 0.1105, 0.8895, 0.3874], ["B", "18h", 0.1581, 0.8419, 0.1403], ["O", "6c", 0, 0, 0.1215]], "relaxed_in": "r²SCAN+D3", "starting_structure": "a measured one from the Crystallography Open Database"}, "notes_on_the_results": {"notes": ["Elastic constants in GPa (atoms relaxed under strains of about 1%, x along a and y in the plane of a and b): C₁₁ = 623, C₁₂ = 129, C₁₃ = 48.7, C₃₃ = 489, C₄₄ = 189, C₁₄ = 25.4.", "A polycrystal, by Hill's mean: bulk modulus 240 GPa, shear modulus 222 GPa, Young's modulus 508 GPa, Poisson's ratio 0.15."]}, "run_times": {"this_calculation": ["Our DFT code, r²SCAN+D3 relaxation in a fixed cell for the elastic constants, 4 runs (14 atoms, 6×6×6 k-mesh, 4 steps): 5 to 10 s each on 16 vCPUs (AMD EPYC), summing to 26 s."]}}